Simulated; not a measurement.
{"fragment": "BH2OC(CF3)(CHC(CF3)(O))", "formula": "BC5H3O2F6", "face": "Rh(211)", "about": "Part of a network of reactions for the thermal atomic layer deposition of Rh on itself. The slab was cut from the crystal at rev-vdW-DF2's lattice (a = 3.811 Å), and is 8.4 Å thick, with its lowest 50% of atoms held. It has (111) terraces three atoms wide, between (100) steps. In rev-vdW-DF2's tests of this slab with Cl, CO and an adatom, a finer k-mesh than the energies' moved an energy of adsorption by up to 0.02 eV (1.3%), a wider cell (where the site was the same) by 0.006 eV (0.4%), and more held layers by 0.03 eV (1.7%), where the percentages are of those energies' mean size. The clean slab has no moment in rev-vdW-DF2, but r²SCAN+rVV10 has a magnetic state that is 2 meV an atom lower, which isn't used.", "method": "Plane-wave PAW DFT. rev-vdW-DF2 made the structures and vibrations, from starts that learned potentials proposed, and r²SCAN+rVV10, optB88-vdW and RPBE are single points on those structures. optB88-vdW is close kin to rev-vdW-DF2, so their agreement shows little, and RPBE has no dispersion, so it binds large fragments too weakly. A star marks what is adsorbed. Each fragment is alone in its cell on a clean face, where a film that grows is crowded and rough. Energies are electronic, with no zero-point energy unless they say so. The slab is Rh120, with its lowest 60 atoms held, in a cell of 1.78 nm² by 25 Å, with a dipole correction. Its k-mesh is 2×2 shifted for structures and 2×2 shifted for energies, which are extrapolated from a Gaussian smearing of 0.2 eV. Each energy had a search for lower electronic states. rev-vdW-DF2's also tested for a magnet, and the other methods have spin only where it found one. Free molecules and solids were relaxed in rev-vdW-DF2 too, in cells and meshes of their own, and each method has one cutoff for them and the slab. Atoms count as bonded within 1.22 times the sum of their covalent radii plus 0.1 Å, and hollows of different stacking aren't told apart. Wavenumbers are with the slab held still, so by the reduced mass the stretch of a bond to one of its atoms is too low, by up to about half where that atom is much the lighter.", "search": "The learned potential PET-MAD relaxed 112 starts, which were made by docking it at random sites. It then tried 96 changes to the lowest. Another learned potential relaxed 144 more starts. DFT relaxed 4 of the proposed structures.", "known_errors": ["Against 9 binding energies of H, O and small molecules on Ru, Rh and Ir, derived from measurements, the mean absolute error was 0.33 eV (29% of the mean size) in rev-vdW-DF2, 0.49 (43%) in r²SCAN+rVV10, 0.33 (29%) in optB88-vdW and 0.29 (25%) in RPBE. In rev-vdW-DF2, all of them were too strong. RPBE's error is mostly that of NH₃ and two alkanes, which it binds too weakly or not at all. In rev-vdW-DF2, 7 differences between them of over 0.2 eV (0.61 on average) were 25% off, and 100% had the right sign. So rev-vdW-DF2 missed our pass mark (0.2 eV and 25%, with differences under 50% off and 85% right in sign). Trends between faces are barely tested. No measured case had a halogen, a precursor or a large ligand, or was on Mo or a compound.", "A random 75 early fragments were searched again, about three times as hard and from another seed. In rev-vdW-DF2 that found a state over 0.1 eV lower (3% of a mean formation energy) in 6 of them, by at most 0.8 eV. The larger ones among them had had about 50 to 65 starts on PET-MAD, where later ones have 112."], "first_starts_that_became_something_else_on_PET-MAD": {"BOC(CF3)(CHC(CF3)(O))* + 2 H*": 30, "BHOC(CF3)(CHC(CF3)(O))* + H*": 29, "cyclo[BH2OC(CF3)CHC(CF3)O]*": 3, "BH2OC(CF3)(CHC(CF)(O))* + 2 F*": 1, "others": 5}, "adsorption_energy_eV": {"reaction": "BH2OC(CF3)(CHC(CF3)(O))(g) → BH2OC(CF3)(CHC(CF3)(O))*", "rev-vdW-DF2": -2.88, "r²SCAN+rVV10": -3.69, "optB88-vdW": -2.8, "RPBE": -0.58, "range": "3.11 eV, 125% of their mean size (0.89 eV without RPBE)", "signs": "agree"}, "formation_energy_eV": {"reaction": "BH3(g) + 2 H2O(g) + 5 CH4(g) + 6 HF(g) → BH2OC(CF3)(CHC(CF3)(O))* + 15 H2(g)", "rev-vdW-DF2": 5.3, "r²SCAN+rVV10": 5.29, "optB88-vdW": 5.17, "RPBE": 9.45, "range": "4.28 eV, 68% of their mean size (0.13 eV without RPBE)", "signs": "agree"}, "desorption": {"about": "Whole, by detailed balance with an ideal gas, assuming that every collision sticks with no barrier, on 15 sites a nm². It may react sooner. The adsorbate's atoms vibrate harmonically on a rigid slab, with imaginary modes and those under 50 cm⁻¹ raised to that, which understates the entropy of what is loosely bound.", "°C": [200, 300, 400], "rev-vdW-DF2_zero_point_change_on_adsorbing_eV": -0.23, "free_energy_of_adsorption_at_10_Pa_eV": {"rev-vdW-DF2": [-1.6, -1.3, -1.0], "r²SCAN+rVV10": [-2.41, -2.11, -1.82], "optB88-vdW": [-1.52, -1.22, -0.92], "RPBE": [0.7, 1.0, 1.29]}, "log10_rate_constant_per_s": {"rev-vdW-DF2": [-13.3, -7.7, -3.9], "r²SCAN+rVV10": [-21.9, -14.9, -9.9], "optB88-vdW": [-12.4, -7.0, -3.3], "RPBE": [11.2, 12.5, 13.3], "range": [33.1, 27.4, 23.2], "range_without_RPBE": [9.5, 7.9, 6.6]}}, "in_rev-vdW-DF2": {"bonded": "B to 2 Rh; H to 1 Rh (×2); C to 1 Rh (×3); O to 2 Rh", "bonds_to_the_slab_Å": {"B1–Rh(s)": [2.1, 2.1], "H2–Rh(s)": [1.69], "H3–Rh(s)": [1.66], "C5–Rh(s)": [2.11], "C6–Rh(s)": [2.17], "C8–Rh(s)": [2.19], "O9–Rh(s)": [2.15, 2.22]}, "own_bonds_Å": {"B1–H2": 1.44, "B1–H3": 1.5, "B1–O4": 1.36, "O4–C5": 1.42, "C5–C6": 1.5, "C6–C8": 1.44, "C8–O9": 1.35, "C8–C10": 1.54, "C10–F11": 1.35, "C10–F12": 1.35, "C10–F13": 1.36, "C5–C14": 1.55, "C14–F15": 1.36, "C14–F16": 1.35, "C14–F17": 1.35}, "bader_charge_e": -0.76, "bader_charges_e": {"B1": 1.25, "O4": -1.31, "C5": 0.44, "C6": -0.08, "C8": 0.55, "O9": -0.97, "C10": 1.75, "F11": -0.64, "F12": -0.64, "F13": -0.61, "C14": 1.75, "F15": -0.64, "F16": -0.63, "F17": -0.61}, "work_function_eV": {"clean": 5.14, "with_it": 5.46}, "d_band_centre_of_the_bonded_atoms_when_clean_eV": -1.69, "largest_move_of_a_slab_atom_Å": 0.22, "wavenumbers_cm-1": "45 54 58 65 78 91 126 148 178 188 207 222 256 280 314 332 363 376 423 432 443 472 502 512 539 549 594 632 645 673 694 746 766 793 866 919 978 1035 1057 1076 1080 1095 1110 1178 1194 1204 1273 1381 1667 1754 3030", "poses_and_their_eV_above_it_on_the_structures_mesh": [["B to 2 Rh; H to 1 Rh (×2); C to 1 Rh (×3); O to 2 Rh", 0.0], ["B to 3 Rh; H to 1 Rh (×2); C to 1 Rh (×3); O to 1 Rh", 0.13], ["B to 3 Rh; H to 1 Rh (×2); C to 1 Rh (×3); O to 1 Rh", 0.14], ["B to 3 Rh; H to 1 Rh (×2); C to 1 Rh (×3); O to 1 Rh", 0.17]], "structure_Å": "B1 0.00 0.00 1.12; H2 -1.00 0.87 1.68; H3 -0.35 -1.37 1.63; O4 1.18 0.44 1.63; C5 2.54 0.13 1.40; C6 2.79 -1.34 1.38; H7 1.89 -1.92 1.61; C8 4.00 -2.09 1.61; O9 5.27 -1.63 1.65; C10 3.81 -3.32 2.52; F11 4.90 -4.13 2.54; F12 2.74 -4.08 2.17; F13 3.61 -2.90 3.79; C14 3.22 0.92 2.54; F15 4.58 0.91 2.49; F16 2.84 2.21 2.55; F17 2.89 0.38 3.74; Rh(s) -1.45 1.09 0.06; Rh(s) -0.87 -1.60 0.08; Rh(s) 3.11 0.63 -0.58; Rh(s) 3.56 -2.05 -0.53; Rh(s) 5.56 -0.27 0.00; Rh(s) 6.07 -2.90 0.02"}, "run_times": ["a search for a fragment's poses with the learned potential PET-MAD (137 atoms): 3,086 s on 16 vCPUs (Intel Xeon).", "relaxations with a learned potential, and not DFT (137 atoms): 35 s on one shared H100.", "rev-vdW-DF2 relaxation of a slab, 5 runs (120 to 137 atoms): 124 to 972 s each on 16 vCPUs (AMD EPYC, Intel Xeon).", "rev-vdW-DF2 single point on a slab, with a search for lower electronic states, 3 runs (120 to 137 atoms): 351 to 700 s each on 16 vCPUs (AMD EPYC, Intel Xeon).", "r²SCAN+rVV10 single point on a slab, with a search for lower electronic states, 2 runs (120 to 137 atoms): 295 to 349 s each on 16 vCPUs (AMD EPYC).", "optB88-vdW single point on a slab, with a search for lower electronic states, 2 runs (120 to 137 atoms): 85 to 102 s each on 16 vCPUs (AMD EPYC).", "RPBE single point on a slab, with a search for lower electronic states, 2 runs (120 to 137 atoms): 91 to 174 s each on 16 vCPUs (AMD EPYC, Intel Xeon).", "rev-vdW-DF2 force constants of an adsorbate by finite differences in the DFT code, 3 runs (137 atoms): 1,679 to 2,160 s each on 16 vCPUs (AMD EPYC, Intel Xeon)."]}